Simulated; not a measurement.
{"formula": "BaO", "space_group": "Fm-3m", "property": "self-trapping of a carrier as a small polaron", "of": {"carrier": "electron"}, "method": {"name": "r²SCAN supercell at one k-point, searched from several distortions in PBEsol, with the carrier's self-interaction avoided by taking its energy from an orbital of the distorted, neutral cell and its forces from a run with a twentieth of it", "program": "VASP 6.6.1, with our DFT code for the permittivities", "known_error": "In 34 cases in oxides and halides, of which only three were free holes, it agreed with measurement on whether a carrier traps itself."}, "notes": ["A starting distortion around a single atom was calculated for Ba, and for no other element.", "The remaining notes are on the crystal's structure and ground state.", "The gap in r²SCAN is typically 20 to 30% too narrow, by our tests."], "structure": {"cell": {"a": 5.544}, "sites": [["Ba", "4a", 0, 0, 0], ["O", "4b", 0.5, 0.5, 0.5]], "relaxed_in": "r²SCAN", "starting_structure": "a measured one from the Crystallography Open Database"}, "values": {"trapping_energy_eV": 0.0}, "ground_state": {"method": "r²SCAN", "program": "our DFT code", "energy_above_hull_meV_per_atom": 0, "magnetic_order": "none"}, "notes_on_the_results": {"notes": ["The supercell has 54 atoms, and its images lie 11.8 Å apart. In that cell, at one mean-value k-point, away from Γ, VASP relaxed two starting distortions with PBEsol, in which none bound the electron, and then the likeliest of them with r²SCAN. In r²SCAN, at that k-point, the undistorted cell's lowest empty orbital is 95% on Ba and 5% on O, counting only what lies within spheres about the atoms, which would miss much of it if it is s-like.", "No self-trapped electron was found. From the likeliest starting structure it spread too far to count as localised in both functionals, even when the forces that it exerts on the atoms were artificially increased. So the trapping energy is given as 0. A large polaron, wider than the cell, isn't ruled out."]}, "run_times": {"this_property": ["Our DFT code, r²SCAN single point (2 atoms, 6×6×6 k-mesh): 3 s on 4 vCPUs (Intel Xeon).", "Our DFT code, r²SCAN DFPT Γ-point phonons, permittivity and Born charges with their ground state (2 atoms, 7×7×7 k-mesh, further k-points of its own for the field's response): 7 s on 4 vCPUs (Intel Xeon).", "pydefect, finite-size charge corrections: 2 s on 4 vCPUs (AMD EPYC)."]}}